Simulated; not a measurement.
{"formula": "CuIr5S8", "space_group": "F-43m", "property": "Bader charges", "method": {"name": "r²SCAN, with Bader's analysis of the density", "program": "our DFT code", "known_error": "In our tests on over 100 crystals, our DFT code's and VASP's mean charges of an element differed by 0.01 e in the median, and by about 0.3 e at most, in perchlorates, where our DFT code's match a calculation with all the electrons."}, "notes": ["Sites are numbered by element in the order of the structure's list, and are given only where an element's atoms differ by 0.05 e or more.", "A Bader charge is not an oxidation state: in a salt it's usually smaller, and in an alloy it also counts how the atoms share the space.", "Our own script averages the atoms' charges, and gives any maximum of the density on a bond between two like atoms of a non-metal or metalloid to those atoms.", "Electrons between the atoms, as in an electride, count as an atom's unless the density has a maximum there.", "The values leave out spin–orbit coupling.", "The remaining notes are on the crystal's structure and ground state.", "The magnetic orders were compared without spin–orbit coupling, which is strong on Ir, and can change which is lowest.", "r²SCAN can give a metal moments that are too large, or that the real one lacks, and can choose the wrong order."], "caution": "The crystal's structure or ground state is in some doubt; see the notes after the results.", "structure": {"cell": {"a": 9.861}, "sites": [["Cu", "4a", 0, 0, 0], ["Ir", "4c", 0.25, 0.25, 0.25], ["Ir", "16e", 0.6262, 0.6262, 0.6262], ["S", "16e", 0.3852, 0.3852, 0.3852], ["S", "16e", 0.8653, 0.8653, 0.8653]], "relaxed_in": "r²SCAN", "starting_structure": "a calculated one from the Alexandria database"}, "values": {"mean_charges_e": {"Cu": 0.57, "Ir": 0.56, "S": -0.42}, "charges_of_unlike_sites_e": {"Ir1": 0.37, "Ir2": 0.61, "S1": -0.38, "S2": -0.46}, "mean_basin_volumes_Å3": {"Cu": 14.2, "Ir": 16.6, "S": 17.8}}, "ground_state": {"method": "r²SCAN", "program": "our DFT code", "energy_above_hull_meV_per_atom": 77, "magnetic_order": "ferromagnetic"}, "notes_on_the_results": {"notes": ["The remaining notes are on the crystal's structure and ground state.", "The Ir ions lie on a symmetry axis and, by a rough count from the net moment, may have their d level partly filled. Uniform strains that split it led to no clearly lower state, but no run started from a Jahn–Teller distortion that alternates from ion to ion. So r²SCAN could have missed a gap that needs such a distortion, or an order of the orbitals or charges."]}, "run_times": {"this_property": ["Our DFT code, r²SCAN single point with Bader charges (14 atoms, 8×8×8 k-mesh, spin-polarised): 62 s on 16 vCPUs (Intel Xeon)."]}}